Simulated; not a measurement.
{"formula": "AgCrO4", "space_group": "Cmcm", "property": "plasma frequency and Fermi velocity", "method": {"name": "r²SCAN", "program": "The DFT code and BoltzTraP2 26.3.1", "known_error": "In our tests on 28 metals, its plasma frequencies missed the measured ones by 13% in the median and were mostly too high, most of all in the magnets Fe and FeSn, at 1.7 and 2.6 times the measured."}, "notes": ["BoltzTraP2 interpolated the bands from 295 irreducible k-points. The sums over the Fermi surface are at 300 K, without spin–orbit coupling. The plasma frequency is Drude's, unscreened. All electrons are taken to have one mean free path λ, which isn't calculated. Correlations that make electrons heavier are left out.", "These are the figures of the magnetic order that is given, and can change much with that order.", "The remaining notes are on the crystal's structure and ground state.", "Without a U, r²SCAN can turn an insulating oxide or halide with moments into a metal.", "r²SCAN can give a metal moments that are too large, or that the real one lacks, and can choose the wrong order."], "caution": "Some of these results are doubtful; see the notes after them.", "values": {"plasma_frequency_eV": 0.29, "resistivity_times_mean_free_path_1e-16_ohm_m2": 640, "lowest_plasma_frequency_eV": 0.2, "highest_plasma_frequency_eV": 0.36, "resistivity_times_mean_free_path_along_best_axis_1e-16_ohm_m2": 447, "resistivity_times_mean_free_path_along_worst_axis_1e-16_ohm_m2": null}, "structure": {"cell": {"a": 5.709, "b": 8.33, "c": 7.055}, "sites": [["Ag", "4a", 0, 0, 0], ["Cr", "4c", 0, 0.3509, 0.25], ["O", "8f", 0, 0.2419, 0.0561], ["O", "8g", 0.2381, 0.4646, 0.25]], "relaxed_in": "r²SCAN", "starting_structure": "a calculated one from the Materials Project"}, "ground_state": {"method": "r²SCAN", "program": "dft", "energy_above_hull_meV_per_atom": 53, "magnetic_order": "antiferromagnetic"}, "notes_on_the_results": {"notes": ["The plasma frequency is 0.36 eV along c, 0.29 along b and 0.20 along a, with a root mean square of 0.29. On their own k-mesh, these sums have 0.043 states per eV and atom at the Fermi level.", "The resistivity times λ is 447 × 10⁻¹⁶ Ω m² along c, 643 along b and 1100 along a, with a harmonic mean of 640. A product of over 999 isn't given as a value, since it is only rough, and the k-mesh's noise can make it far too low.", "In this method it has few carriers, whose number rests on a slight overlap of the bands, so these figures are only rough."]}, "run_times": {"this_property": ["r²SCAN single point with band energies, 5 runs (24 atoms, 288 k-points, spin-polarised): from 45 s (bands at 54 k-points) to 89 s (bands at 320 k-points) on 16 vCPUs (AMD EPYC), summing to 5.7 min.", "BoltzTraP2, band interpolation and Boltzmann transport, 3 runs (24 atoms, 12 bands): from 5 s (54 irreducible k-points) to 5 s (295 irreducible k-points) on 4 vCPUs (AMD EPYC), summing to 15 s.", "Together these used 92 vCPU-minutes."]}}